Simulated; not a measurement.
{"material": "amorphous Ge₃₆Se₄₂S₂₂", "family": "selector and phase-change alloys", "design": {"base": "Se", "second": "S", "second_percent": 22, "third": "Ge", "third_percent": 36, "fourth": null, "fourth_percent": 0}, "nominal_atomic_percent": {"Ge": 36.0, "S": 22.0, "Se": 42.0}, "method": "One cell of this glass, which learned potentials quenched from the melt and DFT then relaxed. One cell's values scatter about the glass's. The melts were cooled under a load, which was chosen to bring six trial glasses near their measured densities. So fast a quench leaves more disorder than a real glass has, and the composition may really crystallise or unmix. VASP then calculated the cells in r²SCAN+rVV10 at one k-point, without spin. A cell counts as relaxed if no force is over 0.15 eV/Å. A learned potential proposes how the ions follow a strain or a field, and directions in which it slides are pinned. That can leave one cell's modulus a fifth too high. The moduli are Voigt's averages, an upper bound. Neighbours are counted within 0.4 Å of the sum of their covalent radii but not across four-membered rings, and their means are over the atoms. The mean bond length averages each kind of bond's median. The formation energy is from the elements' crystals and molecules, whose runs had their own cutoff and k-meshes, with no correction. The electrons' responses are plain r²SCAN's. The spectrum is of independent electrons on a finer mesh, with the empty bands raised by HSE06's shift. Tauc's line is fitted where α is 100,000 to 400,000 per cm. The index is at 1550 nm, from that spectrum alone. The index leaves out the defects' absorption, below the Tauc gap or under 0.25 eV in r²SCAN. A nearly gapless cell's index can be a fifth from the others'.", "check_against_measurements": {"summary": "Against measurements on chalcogenide films and glasses, this method's mean error, and its root-mean-square error in a change, were: density 3% low and 4% (32 cases, and 1 with no value); Young's modulus 14% low and 20% (32 cases); index 7% high and 11% (18 cases); dielectric constant κ 4% high and 24% (8 cases, and 2 with no value); Tauc gap 22% low and 29% (27 cases). Over amorphous materials of all sorts, they were 1% high and 2% for 50 bond lengths, and 1% high and 13% for 53 coordination numbers. Between like materials the Tauc gap did no better than predicting no change. There were too few cases to judge dielectric constant κ. No formation energy or thermal conductivity was compared.", "properties": {"density": {"bar": "met", "least_change_taken_as_resolved": "10%"}, "Young's modulus": {"bar": "missed, with an error in a change of 20%, against a bar of 13% and 44% for predicting no change", "least_change_taken_as_resolved": "22%"}, "refractive index": {"bar": "missed, with an error in a change of 11%, against a bar of 3.5% and 22% for predicting no change", "least_change_taken_as_resolved": "13%"}, "mean bond length": {"bar": "missed, with an error in a change of 2.7% among films, against a bar of 2% and 22% for predicting no change", "least_change_taken_as_resolved": "4%"}, "mean coordination number": {"bar": "missed, with an error in a change of 13% (15% among films), against a bar of 10% and 69% for predicting no change", "least_change_taken_as_resolved": "17%"}}, "failed": {"Tauc gap, between like materials": "an error in a change of 29%, against a bar of 9% and 24% for predicting no change"}}, "atoms_in_the_cell": {"Ge": 36, "S": 22, "Se": 42}, "density_g_per_cm3": 3.898, "youngs_modulus_gpa": 20.348, "mean_coordination": 2.7, "mean_bond_length_angstrom": 2.341, "formation_energy_ev_per_atom": -0.222, "static_dielectric_constant": 9.128, "refractive_index": 2.487, "tauc_gap_ev": 1.446, "bulk_modulus_gpa": 14.26, "shear_modulus_gpa": 8.061, "electronic_dielectric_constant": 6.021, "hse06_gap_between_levels_at_gamma_ev": 1.31, "failures": [], "structure_from_the_learned_potential": {"cubic_cell_side_angstrom": 14.118, "positions_angstrom": {"Ge": [[12.331, 10.054, 6.926], [4.904, 1.849, 5.338], [0.395, 3.42, 0.546], [10.194, 11.824, 0.397], [3.401, 8.414, 4.373], [8.928, 10.087, 12.434], [5.294, 6.289, 12.507], [2.783, 5.942, 9.805], [6.197, 2.245, 1.985], [10.439, 6.84, 11.892], [13.838, 6.445, 11.684], [10.802, 3.009, 5.984], [0.9, 7.455, 6.818], [10.574, 10.526, 3.874], [8.041, 5.353, 2.648], [9.344, 4.683, 8.893], [9.333, 11.934, 6.751], [5.701, 9.935, 11.113], [0.42, 12.839, 9.161], [3.985, 11.569, 2.53], [7.494, 3.941, 5.95], [3.493, 11.34, 9.475], [11.814, 13.891, 7.939], [8.456, 8.39, 1.689], [0.503, 11.854, 3.225], [0.205, 3.149, 9.388], [0.83, 5.951, 3.589], [6.667, 10.373, 4.817], [1.683, 7.884, 0.754], [4.029, 3.481, 13.837], [5.879, 2.656, 12.309], [10.78, 6.148, 4.578], [3.302, 0.296, 7.428], [12.814, 0.284, 1.103], [11.668, 3.789, 11.107], [1.192, 11.772, 0.752]], "S": [[10.67, 4.83, 12.816], [11.235, 10.336, 1.762], [6.211, 11.555, 2.997], [10.307, 10.193, 7.806], [4.526, 3.658, 1.93], [5.901, 0.741, 3.693], [9.624, 13.676, 8.102], [10.834, 4.889, 7.229], [13.338, 2.48, 11.488], [2.688, 6.355, 7.596], [7.867, 10.139, 10.495], [3.406, 5.632, 13.468], [12.319, 9.458, 4.798], [8.285, 5.769, 4.928], [2.667, 12.332, 4.091], [12.309, 8.058, 12.047], [9.99, 2.852, 9.972], [12.488, 2.434, 0.558], [8.043, 11.278, 14.116], [8.236, 3.198, 2.29], [5.428, 4.0, 5.152], [8.928, 7.948, 13.157]], "Se": [[11.47, 3.85, 3.926], [11.046, 11.148, 12.411], [2.369, 3.755, 10.447], [4.441, 9.195, 9.252], [5.351, 8.681, 13.105], [13.468, 12.3, 6.877], [4.905, 12.206, 11.162], [13.923, 13.216, 13.503], [1.873, 0.627, 9.318], [13.938, 5.649, 13.933], [7.121, 4.487, 8.202], [3.33, 12.054, 7.2], [10.271, 12.694, 4.7], [6.999, 11.724, 6.764], [3.525, 12.512, 0.443], [12.893, 5.41, 9.749], [10.391, 14.021, 1.127], [10.081, 6.391, 2.001], [14.018, 7.771, 2.492], [0.71, 9.799, 13.66], [5.377, 8.605, 5.677], [13.464, 8.537, 8.326], [1.636, 9.371, 5.64], [13.879, 0.128, 3.167], [2.031, 2.081, 13.702], [12.593, 1.571, 6.646], [12.521, 13.534, 10.142], [6.44, 6.88, 1.987], [8.705, 1.925, 5.827], [7.073, 4.838, 13.011], [8.708, 9.115, 4.436], [1.279, 11.07, 10.359], [13.792, 5.777, 5.673], [1.627, 7.648, 11.005], [0.939, 3.695, 2.861], [6.534, 1.037, 0.02], [9.342, 6.87, 9.784], [3.164, 6.13, 3.98], [2.557, 1.532, 5.547], [5.519, 1.104, 7.535], [3.636, 9.216, 2.167], [5.12, 6.166, 10.136]]}}, "structure_relaxed_by_dft": {"cubic_cell_side_angstrom": 14.14, "positions_angstrom": {"Ge": [[12.362, 10.064, 6.956], [4.913, 1.851, 5.396], [0.387, 3.44, 0.567], [10.235, 11.819, 0.381], [3.411, 8.43, 4.32], [8.973, 10.055, 12.429], [5.335, 6.263, 12.498], [2.789, 5.996, 9.789], [6.192, 2.194, 2.036], [10.484, 6.817, 11.936], [13.872, 6.428, 11.711], [10.794, 3.059, 5.971], [0.935, 7.539, 6.801], [10.609, 10.492, 3.86], [7.995, 5.335, 2.685], [9.384, 4.677, 8.904], [9.363, 11.935, 6.729], [5.731, 9.909, 11.144], [0.349, 12.892, 9.241], [3.996, 11.587, 2.517], [7.499, 3.959, 5.982], [3.479, 11.412, 9.606], [11.797, 13.959, 7.922], [8.326, 8.385, 1.712], [0.471, 11.839, 3.239], [0.244, 3.16, 9.297], [0.783, 5.996, 3.598], [6.68, 10.392, 4.779], [1.699, 7.883, 0.767], [4.04, 3.461, 13.914], [5.879, 2.604, 12.416], [10.762, 6.205, 4.559], [3.242, 0.338, 7.474], [12.888, 0.289, 1.078], [11.757, 3.783, 11.085], [1.194, 11.794, 0.778]], "S": [[10.713, 4.78, 12.809], [11.238, 10.268, 1.737], [6.253, 11.558, 2.944], [10.33, 10.201, 7.823], [4.494, 3.584, 2.005], [5.944, 0.723, 3.779], [9.599, 13.715, 8.042], [10.842, 4.938, 7.213], [13.449, 2.489, 11.45], [2.737, 6.443, 7.578], [7.897, 10.076, 10.48], [3.452, 5.618, 13.494], [12.354, 9.441, 4.83], [8.257, 5.804, 4.959], [2.665, 12.236, 4.121], [12.347, 8.045, 12.12], [10.084, 2.829, 9.932], [12.511, 2.433, 0.519], [8.079, 11.304, 14.072], [8.22, 3.189, 2.304], [5.419, 4.017, 5.206], [8.953, 7.912, 13.183]], "Se": [[11.441, 3.898, 3.905], [11.1, 11.125, 12.418], [2.402, 3.793, 10.389], [4.339, 9.218, 9.345], [5.428, 8.648, 13.146], [13.48, 12.374, 6.94], [5.034, 12.218, 11.205], [13.933, 13.191, 13.499], [1.785, 0.688, 9.343], [13.939, 5.662, 13.984], [7.15, 4.464, 8.245], [3.257, 12.106, 7.325], [10.32, 12.672, 4.673], [7.028, 11.703, 6.751], [3.518, 12.529, 0.43], [12.903, 5.452, 9.742], [10.465, 14.005, 1.146], [10.002, 6.424, 1.99], [14.023, 7.84, 2.498], [0.805, 9.81, 13.643], [5.362, 8.66, 5.668], [13.644, 8.691, 8.388], [1.67, 9.432, 5.589], [14.058, 0.161, 3.077], [2.036, 2.115, 13.723], [12.555, 1.557, 6.524], [12.431, 13.591, 10.149], [6.365, 6.822, 2.012], [8.711, 1.943, 5.829], [7.125, 4.801, 12.896], [8.718, 9.108, 4.426], [1.278, 11.277, 10.613], [13.782, 5.862, 5.712], [1.612, 7.67, 11.014], [0.854, 3.714, 2.905], [6.55, 0.993, 0.063], [9.348, 6.842, 9.838], [3.13, 6.137, 3.957], [2.551, 1.527, 5.548], [5.462, 1.127, 7.628], [3.686, 9.227, 2.116], [5.134, 6.244, 10.122]]}}, "run_times": ["melt and quench on a learned NEP in LAMMPS, and an anneal on PET-MAD-S 1.6, 6 runs (100 atoms): 703 to 1,113 s each on 4 vCPUs (AMD EPYC, Intel Xeon).", "r²SCAN+rVV10 relaxation in VASP, 6 runs (100 atoms): 661 to 2,601 s each on 16 vCPUs (AMD EPYC, Intel Xeon).", "r²SCAN response to a field in VASP, 4 runs (100 atoms): 2,297 to 2,601 s each on 16 vCPUs (AMD EPYC).", "r²SCAN+rVV10 force constants in VASP, 3 runs (100 atoms): 608 to 938 s each on 16 vCPUs (AMD EPYC, Intel Xeon).", "r²SCAN+rVV10 elastic constants in VASP, 6 runs (100 atoms): 1,044 to 1,587 s each on 16 vCPUs (AMD EPYC, Intel Xeon).", "HSE06 levels in VASP, 4 runs (100 atoms): 151 to 277 s each on 16 vCPUs (AMD EPYC, Intel Xeon).", "r²SCAN optical spectrum in VASP, 4 runs (100 atoms): 635 to 812 s each on 16 vCPUs (AMD EPYC).", "r²SCAN+rVV10 force constants in VASP, with no result: 432 s on 16 vCPUs (AMD EPYC)."]}